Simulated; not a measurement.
{"formula": "Ga4AsP3", "space_group": "P-43m", "property": "phonon spectrum", "method": {"name": "harmonic phonons by finite displacements in r²SCAN", "program": "The DFT code for the forces and phonopy 4.13 for the interpolation, with our own scripts for the force constants and sums", "known_error": "In our tests of r²SCAN on insulators without moments, the highest optical frequency at Γ, without any longitudinal shift, was typically 1.3% from the measured one (91 crystals) and the entropy at 298 K 1.2% (62), with nine in ten within about 6 and 4%, but one soft polar mode was 30% too low."}, "notes": ["The force constants are from frozen waves at 6 distinct wavevectors, on a superlattice that is at least 19 Å across.", "The LO–TO splitting is from Born charges and ε∞ found by perturbation theory with r²SCAN.", "The optical frequencies at Γ are without the shift of the longitudinal modes.", "The sums over the modes are given whether or not the crystal survives to each temperature, and leave out anharmonicity and thermal expansion.", "An instability between the calculated wavevectors could be missed, as could a weak one to a uniform strain.", "The Debye temperature is that of a Debye spectrum with the same mean frequency, and can lie far from the usual one, which rests on the sound waves.", "The dispersion's lines are in the reciprocal axes of the conventional cell, and run from Γ up to the wave that doubles the primitive cell. A point with * is interpolated, which is least sure for the lowest branches, and can make a real mode imaginary. At ζ = 0 the longitudinal modes have their shift for that direction.", "The remaining notes are on the crystal's structure and ground state.", "The gap in r²SCAN is typically 20 to 30% too narrow, by our tests."], "structure": {"cell": {"a": 5.505}, "sites": [["Ga", "4e", 0.2542, 0.2542, 0.2542], ["As", "1a", 0, 0, 0], ["P", "3c", 0, 0.5, 0.5]], "relaxed_in": "r²SCAN", "starting_structure": "an ordered model of a disordered alloy, made by putting other elements into a structure from the Materials Project or the Crystallography Open Database and relaxing it with the learned potential PET-OMat"}, "values": {"has_imaginary_modes": false, "highest_frequency_cm-1": 384, "optical_frequencies_at_gamma_cm-1": [97, 97, 97, 106, 106, 106, 246, 246, 251, 262, 262, 262, 350, 350, 350, 353, 353, 353, 358, 358, 358], "highest_longitudinal_frequency_at_gamma_cm-1": 384, "frequencies_at_zone_boundary_cm-1": {"R": [73, 73, 73, 82, 82, 82, 82, 82, 228, 228, 228, 233, 265, 265, 265, 351, 351, 352, 352, 352, 357, 357, 357, 366], "X": [83, 83, 91, 91, 121, 121, 129, 145, 157, 164, 212, 214, 252, 252, 277, 332, 332, 350, 350, 352, 371, 376, 376, 381], "M": [87, 87, 96, 97, 118, 129, 129, 132, 184, 184, 184, 193, 263, 264, 264, 337, 340, 340, 348, 348, 370, 374, 374, 384]}, "dispersion_cm-1": {"(ζ, 0, 0)": {"ζ = 0": [0, 0, 0, 97, 97, 97, 106, 106, 106, 246, 246, 251, 262, 262, 266, 350, 350, 350, 353, 353, 357, 358, 358, 384], "ζ = 1/8*": [29, 29, 41, 98, 98, 103, 108, 108, 111, 238, 242, 245, 261, 261, 269, 345, 345, 351, 353, 353, 359, 363, 363, 383], "ζ = 1/4*": [54, 54, 81, 97, 97, 114, 114, 116, 123, 217, 232, 234, 258, 258, 273, 339, 339, 352, 353, 353, 363, 370, 370, 381], "ζ = 3/8*": [73, 73, 94, 94, 116, 120, 120, 133, 138, 191, 219, 220, 254, 254, 276, 334, 334, 351, 351, 352, 369, 375, 375, 380], "ζ = 1/2": [83, 83, 91, 91, 121, 121, 129, 145, 157, 164, 212, 214, 252, 252, 277, 332, 332, 350, 350, 352, 371, 376, 376, 381]}, "(ζ, ζ, 0)": {"ζ = 0": [0, 0, 0, 97, 97, 97, 106, 106, 106, 246, 246, 251, 262, 262, 266, 350, 350, 350, 353, 353, 357, 358, 358, 384], "ζ = 1/8*": [31, 42, 62, 99, 100, 105, 108, 108, 118, 234, 235, 240, 260, 264, 268, 344, 344, 350, 351, 353, 362, 365, 365, 383], "ζ = 1/4": [58, 77, 101, 105, 110, 112, 118, 121, 137, 207, 208, 223, 257, 264, 268, 338, 339, 346, 350, 351, 367, 372, 373, 383], "ζ = 3/8*": [77, 95, 100, 106, 107, 121, 126, 139, 160, 187, 192, 205, 259, 264, 266, 337, 338, 341, 349, 349, 369, 375, 375, 384], "ζ = 1/2": [87, 87, 96, 97, 118, 129, 129, 132, 184, 184, 184, 193, 263, 264, 264, 337, 340, 340, 348, 348, 370, 374, 374, 384]}, "(ζ, ζ, ζ)": {"ζ = 0": [0, 0, 0, 97, 97, 97, 106, 106, 106, 246, 246, 251, 262, 262, 266, 350, 350, 350, 353, 353, 357, 358, 358, 384], "ζ = 1/8*": [41, 41, 79, 98, 98, 105, 112, 118, 118, 231, 231, 232, 263, 263, 268, 342, 342, 350, 353, 353, 359, 368, 368, 383], "ζ = 1/4*": [65, 65, 96, 96, 102, 120, 132, 132, 152, 205, 205, 209, 262, 262, 268, 339, 339, 350, 352, 352, 359, 374, 374, 379], "ζ = 3/8*": [74, 74, 87, 87, 91, 96, 106, 106, 204, 214, 214, 219, 264, 264, 268, 343, 343, 351, 352, 352, 356, 368, 368, 372], "ζ = 1/2": [73, 73, 73, 82, 82, 82, 82, 82, 228, 228, 228, 233, 265, 265, 265, 351, 351, 352, 352, 352, 357, 357, 357, 366]}}, "density_of_states": {"bin_width_cm-1": 20, "percent_of_modes": [0, 0, 1, 4, 10, 12, 7, 2, 2, 4, 7, 2, 4, 9, 0, 0, 6, 15, 13, 3]}, "mean_frequency_cm-1": 233, "mean_frequency_by_element_cm-1": {"Ga": 180, "As": 197, "P": 316}, "debye_temperature_of_the_mean_frequency_K": 447, "widest_gap_cm-1": 55, "branch_groups": [{"branches": 15, "range_cm-1": [0, 277], "kinetic_energy_percent": {"Ga": 70, "As": 20, "P": 11}}, {"branches": 9, "range_cm-1": [332, 384], "kinetic_energy_percent": {"P": 82, "Ga": 17}}], "zero_point_energy_meV_per_atom": 43.3, "vibrational_free_energy_meV_per_atom": {"50 K": 43, "100 K": 40, "200 K": 26, "298 K": 3, "600 K": -110, "1000 K": -318}, "vibrational_entropy_J_per_K_mol_atoms": {"50 K": 2.3, "100 K": 7.9, "200 K": 18.8, "298 K": 27.1, "600 K": 43.5, "1000 K": 55.9}, "isochoric_heat_capacity_J_per_K_mol_atoms": {"50 K": 5.0, "100 K": 11.8, "200 K": 19.4, "298 K": 22.1, "600 K": 24.2, "1000 K": 24.7}, "isochoric_specific_heat_at_298_K_J_per_g_K": 0.395, "mean_on_site_force_constant_N_per_m": {"Ga": 167, "As": 202, "P": 198}, "rms_displacement_along_one_axis_at_298_K_Å": {"Ga": 0.084, "As": 0.078, "P": 0.078}, "rms_displacement_along_one_axis_at_0_K_Å": {"Ga": 0.042, "As": 0.039, "P": 0.046}}, "ground_state": {"method": "r²SCAN", "program": "dft", "energy_above_hull_meV_per_atom": 6, "magnetic_order": "none"}, "notes_on_the_results": {"notes": ["The zone's boundary is listed only where a wave doubles the cell. The softest mode there has 56% of its kinetic energy on Ga and 38% on As. As moves furthest."]}, "run_times": {"this_property": ["r²SCAN single point, 5 runs (8 atoms, 128 k-points): 8 to 17 s each on 4 vCPUs (AMD EPYC), summing to 73 s.", "r²SCAN single point, 24 runs: from 10 s (16 atoms, 64 k-points) to 28 s (32 atoms, 32 k-points) on 16 vCPUs (AMD EPYC), summing to 7.4 min.", "r²SCAN DFPT permittivity and Born charges with their ground state (8 atoms, 5×5×5 k-mesh, 7×7×7 k-mesh for the density and further k-points of its own for the field's response): 62 s on 4 vCPUs (AMD EPYC).", "phonopy, phonon spectrum and thermal properties from given force constants (8 atoms): 2 s on 4 vCPUs (AMD EPYC).", "phonopy, phonon density of states from given force constants (8 atoms): 2 s on 4 vCPUs (AMD EPYC).", "phonopy, phonon dispersion from given force constants (8 atoms): 2 s on 4 vCPUs (AMD EPYC).", "Together these used 2.1 vCPU-hours."]}}